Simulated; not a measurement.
{"material": "amorphous Zr₀.₉Mg₀.₁O₁.₉ on monolayer MoS₂", "family": "amorphous insulators on monolayer channels", "design": {"channel": "MoS2", "host": "Zr", "guest": "Mg", "share": 0.1, "nitrogen": 0}, "what": "one periodic stack of amorphous Zr₀.₉Mg₀.₁O₁.₉ and monolayer MoS₂, with two interfaces", "formula": "Mg4Mo12Zr35H8O78S24", "method": "A stack is periodic, with one perfect trigonal prismatic sheet of 12 formula units between the two faces of a film of the insulator. The film was melted and quenched alone by the learned potential PET-MAD, with every mass set to 25 u, and four hydrogens on each face, which extra anions balance (two H₂O in an oxide). Restraints kept it within 21 Å, the anions apart, and each hydrogen on an anion near its face. That potential, with D3's dispersion, laid the sheet on the film and set the stack's height. Then r²SCAN+rVV10 relaxed its atoms for up to about eight steps at Γ, and r²SCAN at one other k-point lined up the sheet and the film's middle by the potentials at their atoms. The insulator's edges are medians over 6 cells of the glass alone, which PET-MAD quenched and r²SCAN relaxed. They are from PBE0 with 1/ε∞ of exact exchange, in one snapshot of PET-MAD's zero-point and 300 K vibrations. The sheet is cut from the 2H crystal, as r²SCAN+rVV10 relaxes that. Its edges are the free sheet's in HSE06, each moved as spin–orbit coupling moves r²SCAN's. The code is our DFT code, but for the crystal, the spin–orbit shifts and the glass's ε∞, which are VASP's.", "check_against_measurements": {"summary": "This method failed its check, against 20 barriers for holes by photoemission on MoS₂ and WS₂ of one or more layers. A change of insulator was 1.31 eV off (root mean square), where 0.5 was allowed and predicting no change gives 1.28. The values were 1.0 eV off, and the worst, one each of TiO₂ and ZnO, 2.5 eV. Three changes of channel on silica were 0.95 eV off, against 0.57. Six conduction edges by internal photoemission were from 0.4 eV too low to 1.4 eV too high. These figures are from before hydrogen was tethered to the anions in the melt. The channel's gap, which the barrier for electrons subtracts, is unchecked, as are the density, the permittivity and the bonds.", "properties": {}}, "caveats": ["The barriers rest on the dipoles of the film's faces, which the potential and the assumed amount of hydrogen set, and the standard errors leave that out. The potential feels no long-range field, and nothing keeps a film unpolarised. So a stack's barriers are for the film's middle, between faces whose own can differ by 2 eV. An insulator that is grown on a sheet may meet it quite differently, and its screening of the sheet's gap isn't included.", "A stack has a gap if r²SCAN gives it over 0.3 eV at its one k-point. The others are averaged in, and the mean is unsound if they are the majority.", "By our own rule, a cell is partly crystallised if its cations' strongest Bragg peak is over half a perfect crystal's. Glassy ones have 0.15 to 0.4 of it, and some lie between.", "The hybrid's gaps of these glasses can miss those of real films by about 2 eV either way. Silica's is 9.9 eV against a measured 8.9 (Afanas'ev and Stesmans, 2000).", "The quick quench leaves defects in some films, such as molecules of water, or silicon with under four anions."], "against_photoemission": "This very pair wasn't compared. In the check's ZrO₂ on monolayer MoS₂, the barrier for holes is 1.51 eV below one group's measured value. In the check's ZrO₂ on multilayer MoS₂, the barrier for holes is 0.23 eV above one group's measured value. Those two groups' measurements conflict by about 1.7 eV, once the calculated change with thickness is allowed for. This design may miss by another amount.", "this_stack": {"electron_barrier_ev": 2.349, "hole_barrier_ev": 1.083, "r2scan_gap_at_one_k_point_ev": 2.132}, "mean_of_all_stacks": {"electron_barrier_ev": 2.022, "hole_barrier_ev": 1.409, "percent_with_a_gap": 100.0}, "partly_crystallised": false, "strongest_bragg_peak_of_the_cations": 0.289, "closest_pair_across_without_hydrogen": {"atoms": "S–O", "angstrom": 3.01}, "hydrogens_on_no_anion": 0, "oxygens_with_two_or_more_hydrogens": 0, "quench_ps": 14.7, "structure_from_learned_potential": {"lattice_angstrom": [[11.0, 0.0, 0.0], [-5.5, 9.526, 0.0], [0.0, 0.0, 25.145]], "sites_fractional": [["Mo", 0.1652, 0.662, 0.0527], ["S", 0.8299, 0.3285, 0.9907], ["S", 0.832, 0.3275, 0.1144], ["Mo", 0.3318, 0.9948, 0.0528], ["S", 0.9974, 0.6611, 0.9915], ["S", 0.9988, 0.6611, 0.1151], ["Mo", 0.1658, 0.162, 0.0517], ["S", 0.829, 0.8251, 0.9929], ["S", 0.8321, 0.8296, 0.1158], ["Mo", 0.3313, 0.4941, 0.0527], ["S", 0.9973, 0.1603, 0.99], ["S", 0.0004, 0.1636, 0.1125], ["Mo", 0.498, 0.8287, 0.0532], ["S", 0.1658, 0.4959, 0.9905], ["S", 0.1642, 0.4943, 0.1135], ["Mo", 0.4976, 0.3276, 0.0532], ["S", 0.1642, 0.9932, 0.991], ["S", 0.1656, 0.9964, 0.1144], ["Mo", 0.6638, 0.6601, 0.0546], ["S", 0.3331, 0.329, 0.9906], ["S", 0.3304, 0.3275, 0.1144], ["Mo", 0.8309, 0.9947, 0.0529], ["S", 0.4991, 0.662, 0.9921], ["S", 0.4962, 0.6614, 0.1153], ["Mo", 0.6641, 0.1613, 0.0528], ["S", 0.3321, 0.8285, 0.9911], ["S", 0.3314, 0.8286, 0.1147], ["Mo", 0.8314, 0.4944, 0.0534], ["S", 0.498, 0.1617, 0.9911], ["S", 0.4978, 0.1611, 0.1148], ["Mo", 0.9981, 0.8275, 0.0536], ["S", 0.6649, 0.4948, 0.9921], ["S", 0.6644, 0.493, 0.1158], ["Mo", 0.998, 0.3284, 0.0516], ["S", 0.6643, 0.9948, 0.9911], ["S", 0.6648, 0.9958, 0.1149], ["O", 0.3627, 0.3335, 0.7922], ["Zr", 0.4628, 0.5298, 0.8151], ["Zr", 0.3572, 0.3688, 0.4513], ["O", 0.3515, 0.9638, 0.6284], ["O", 0.8851, 0.0807, 0.5789], ["O", 0.386, 0.9876, 0.5172], ["O", 0.3228, 0.589, 0.8389], ["O", 0.6313, 0.9556, 0.5133], ["O", 0.1499, 0.0782, 0.5231], ["O", 0.4131, 0.4594, 0.6514], ["Zr", 0.9082, 0.726, 0.6181], ["O", 0.8847, 0.9674, 0.765], ["Zr", 0.7731, 0.1406, 0.4763], ["O", 0.4572, 0.6269, 0.3228], ["O", 0.83, 0.8071, 0.5586], ["Zr", 0.9937, 0.1307, 0.6515], ["Zr", 0.6686, 0.2175, 0.3614], ["O", 0.9802, 0.8996, 0.412], ["O", 0.8057, 0.4267, 0.7032], ["Zr", 0.3048, 0.3171, 0.7154], ["Zr", 0.5356, 0.1034, 0.5752], ["Zr", 0.8986, 0.5815, 0.7586], ["O", 0.3827, 0.3882, 0.3697], ["O", 0.1819, 0.537, 0.3543], ["Zr", 0.057, 0.412, 0.4095], ["O", 0.9881, 0.7305, 0.6935], ["O", 0.6714, 0.9136, 0.8275], ["Zr", 0.2761, 0.4367, 0.3042], ["O", 0.6341, 0.6551, 0.7725], ["Zr", 0.8567, 0.5336, 0.3128], ["Zr", 0.9053, 0.1709, 0.2947], ["Zr", 0.6184, 0.2772, 0.7628], ["O", 0.338, 0.6917, 0.5358], ["O", 0.5988, 0.1224, 0.4357], ["O", 0.8732, 0.6766, 0.4805], ["O", 0.7082, 0.1248, 0.3052], ["Zr", 0.4101, 0.5482, 0.5755], ["O", 0.7776, 0.6557, 0.3575], ["O", 0.0441, 0.5868, 0.5715], ["Zr", 0.2283, 0.0667, 0.6005], ["O", 0.577, 0.7013, 0.5298], ["O", 0.3844, 0.8365, 0.4198], ["Zr", 0.4513, 0.8891, 0.6743], ["Zr", 0.0733, 0.22, 0.5269], ["O", 0.7908, 0.529, 0.5847], ["Zr", 0.0221, 0.913, 0.7324], ["O", 0.9199, 0.9194, 0.8854], ["Zr", 0.6931, 0.8885, 0.577], ["Zr", 0.3783, 0.0156, 0.4385], ["O", 0.8895, 0.4622, 0.3881], ["O", 0.0361, 0.7192, 0.3446], ["O", 0.0998, 0.5888, 0.4592], ["O", 0.6012, 0.8502, 0.7142], ["O", 0.2964, 0.818, 0.8494], ["O", 0.1563, 0.0259, 0.3262], ["O", 0.9411, 0.1227, 0.2241], ["Mg", 0.987, 0.0999, 0.4007], ["Mg", 0.2421, 0.6077, 0.7695], ["O", 0.489, 0.1471, 0.8167], ["O", 0.453, 0.0994, 0.3534], ["Zr", 0.558, 0.6536, 0.6967], ["Zr", 0.8704, 0.3877, 0.5757], ["O", 0.5375, 0.4727, 0.5635], ["Zr", 0.9613, 0.8644, 0.3314], ["O", 0.834, 0.1232, 0.6932], ["Zr", 0.7858, 0.8186, 0.8291], ["O", 0.4248, 0.2111, 0.5901], ["O", 0.1594, 0.2231, 0.6007], ["Zr", 0.7202, 0.0223, 0.7607], ["Zr", 0.3562, 0.9582, 0.789], ["Zr", 0.1828, 0.734, 0.527], ["O", 0.8977, 0.7123, 0.2617], ["O", 0.1317, 0.2814, 0.4415], ["O", 0.5697, 0.4938, 0.4498], ["O", 0.2773, 0.4003, 0.5233], ["O", 0.0823, 0.2782, 0.3394], ["O", 0.1509, 0.8479, 0.4642], ["O", 0.9546, 0.3162, 0.5087], ["O", 0.202, 0.9852, 0.7707], ["O", 0.5336, 0.0437, 0.731], ["Zr", 0.9835, 0.8966, 0.4941], ["Zr", 0.3391, 0.1934, 0.337], ["O", 0.3282, 0.172, 0.4272], ["O", 0.0934, 0.852, 0.5734], ["O", 0.3122, 0.7886, 0.7343], ["O", 0.1826, 0.4717, 0.2421], ["O", 0.7033, 0.2371, 0.5266], ["O", 0.6754, 0.2767, 0.6207], ["Mg", 0.689, 0.5966, 0.5151], ["O", 0.9695, 0.3419, 0.6312], ["O", 0.5042, 0.7303, 0.6273], ["O", 0.8841, 0.9976, 0.332], ["O", 0.6179, 0.6365, 0.8746], ["O", 0.7835, 0.2319, 0.7735], ["Zr", 0.5836, 0.6099, 0.3817], ["O", 0.9136, 0.0487, 0.4779], ["O", 0.3714, 0.5405, 0.7409], ["O", 0.3234, 0.2973, 0.2746], ["Zr", 0.4857, 0.7634, 0.47], ["O", 0.38, 0.5752, 0.4328], ["O", 0.926, 0.4043, 0.2789], ["O", 0.8606, 0.2111, 0.4013], ["O", 0.5019, 0.3143, 0.7047], ["Mg", 0.3584, 0.6987, 0.3665], ["O", 0.7239, 0.4595, 0.7994], ["O", 0.1079, 0.2968, 0.7117], ["O", 0.6351, 0.7889, 0.4173], ["O", 0.6099, 0.9973, 0.6168], ["O", 0.9296, 0.9179, 0.6553], ["O", 0.0396, 0.5147, 0.7616], ["O", 0.9262, 0.762, 0.7924], ["O", 0.6616, 0.3758, 0.3235], ["O", 0.7022, 0.622, 0.66], ["Zr", 0.931, 0.3358, 0.7118], ["Zr", 0.9898, 0.669, 0.422], ["Zr", 0.5951, 0.406, 0.6298], ["O", 0.1792, 0.1045, 0.6816], ["H", 0.1824, 0.4619, 0.2041], ["H", 0.0225, 0.4495, 0.2642], ["H", 0.0294, 0.1386, 0.2103], ["H", 0.8449, 0.7114, 0.231], ["H", 0.0095, 0.9356, 0.8996], ["H", 0.3342, 0.6716, 0.8579], ["H", 0.2857, 0.8377, 0.8859], ["H", 0.6032, 0.642, 0.9123]]}, "structure_after_r2scan": {"lattice_angstrom": [[11.0, 0.0, 0.0], [-5.5, 9.526, 0.0], [0.0, 0.0, 25.145]], "sites_fractional": [["Mo", 0.1505, 0.6012, 0.0452], ["S", 0.8173, 0.2681, 0.9829], ["S", 0.817, 0.2678, 0.1073], ["Mo", 0.3176, 0.9351, 0.0448], ["S", 0.984, 0.6009, 0.9829], ["S", 0.9838, 0.6012, 0.1073], ["Mo", 0.1505, 0.1015, 0.0442], ["S", 0.8177, 0.7679, 0.9837], ["S", 0.8178, 0.7684, 0.1073], ["Mo", 0.3172, 0.4345, 0.0451], ["S", 0.9834, 0.1027, 0.9827], ["S", 0.9848, 0.1009, 0.1064], ["Mo", 0.4846, 0.7684, 0.0451], ["S", 0.1503, 0.4346, 0.9831], ["S", 0.1507, 0.4344, 0.1073], ["Mo", 0.4839, 0.2679, 0.0448], ["S", 0.1506, 0.9342, 0.9824], ["S", 0.151, 0.9355, 0.1068], ["Mo", 0.6503, 0.6009, 0.0455], ["S", 0.3177, 0.2689, 0.9824], ["S", 0.3166, 0.2672, 0.1068], ["Mo", 0.8175, 0.9353, 0.0448], ["S", 0.4838, 0.6011, 0.9832], ["S", 0.4835, 0.6012, 0.1074], ["Mo", 0.6507, 0.1014, 0.0449], ["S", 0.3173, 0.7677, 0.9832], ["S", 0.3177, 0.7686, 0.1072], ["Mo", 0.8172, 0.4345, 0.0451], ["S", 0.4843, 0.1015, 0.9826], ["S", 0.4839, 0.1014, 0.1069], ["Mo", 0.9845, 0.7678, 0.045], ["S", 0.6507, 0.435, 0.9828], ["S", 0.6502, 0.4339, 0.1073], ["Mo", 0.9837, 0.268, 0.0453], ["S", 0.6508, 0.9349, 0.9826], ["S", 0.6513, 0.9352, 0.1072], ["O", 0.4159, 0.3383, 0.7922], ["Zr", 0.5257, 0.539, 0.8139], ["Zr", 0.3562, 0.3871, 0.4632], ["O", 0.3109, 0.9527, 0.6319], ["O", 0.8883, 0.0964, 0.5898], ["O", 0.3782, 0.998, 0.5206], ["O", 0.3708, 0.5747, 0.8486], ["O", 0.6426, 0.9748, 0.5215], ["O", 0.15, 0.1055, 0.5251], ["O", 0.4168, 0.4689, 0.6532], ["Zr", 0.9149, 0.732, 0.6126], ["O", 0.9222, 0.9999, 0.7458], ["Zr", 0.7687, 0.1551, 0.4804], ["O", 0.459, 0.648, 0.3329], ["O", 0.8309, 0.8283, 0.5614], ["Zr", 0.0124, 0.1417, 0.6669], ["Zr", 0.6703, 0.2387, 0.3669], ["O", 0.9758, 0.9291, 0.4134], ["O", 0.8093, 0.4499, 0.7085], ["Zr", 0.3264, 0.3362, 0.7203], ["Zr", 0.5303, 0.1225, 0.5769], ["Zr", 0.9025, 0.6009, 0.7622], ["O", 0.3759, 0.4072, 0.3798], ["O", 0.181, 0.5544, 0.3642], ["Zr", 0.0521, 0.4271, 0.4175], ["O", 0.9797, 0.7297, 0.6925], ["O", 0.6861, 0.9458, 0.8107], ["Zr", 0.2786, 0.4585, 0.3123], ["O", 0.666, 0.6931, 0.7654], ["Zr", 0.8478, 0.5521, 0.3153], ["Zr", 0.9085, 0.1996, 0.2948], ["Zr", 0.6158, 0.2958, 0.7633], ["O", 0.3242, 0.7056, 0.5401], ["O", 0.596, 0.1311, 0.4388], ["O", 0.8654, 0.7019, 0.4817], ["O", 0.7133, 0.1529, 0.3091], ["Zr", 0.3873, 0.5596, 0.5816], ["O", 0.7824, 0.6722, 0.3671], ["O", 0.0223, 0.6264, 0.5779], ["Zr", 0.211, 0.0671, 0.6017], ["O", 0.568, 0.722, 0.5475], ["O", 0.386, 0.8497, 0.4301], ["Zr", 0.4188, 0.8778, 0.6706], ["Zr", 0.0632, 0.2339, 0.536], ["O", 0.7656, 0.5378, 0.5773], ["Zr", 0.0592, 0.9258, 0.728], ["O", 0.9455, 0.9679, 0.8754], ["Zr", 0.7054, 0.9166, 0.5895], ["Zr", 0.3723, 0.0293, 0.4415], ["O", 0.8794, 0.4736, 0.3902], ["O", 0.031, 0.7355, 0.3464], ["O", 0.0793, 0.5993, 0.4655], ["O", 0.6476, 0.8817, 0.688], ["O", 0.301, 0.788, 0.8458], ["O", 0.162, 0.049, 0.3317], ["O", 0.9504, 0.1777, 0.2206], ["Mg", 0.9848, 0.1241, 0.4031], ["Mg", 0.2651, 0.6204, 0.79], ["O", 0.515, 0.1483, 0.8183], ["O", 0.4528, 0.1179, 0.3594], ["Zr", 0.5576, 0.6718, 0.6958], ["Zr", 0.8607, 0.4089, 0.5766], ["O", 0.4993, 0.4674, 0.5563], ["Zr", 0.9666, 0.8902, 0.3344], ["O", 0.8498, 0.1652, 0.686], ["Zr", 0.8135, 0.8662, 0.8165], ["O", 0.4155, 0.2163, 0.595], ["O", 0.1574, 0.2321, 0.6091], ["Zr", 0.7158, 0.0488, 0.7436], ["Zr", 0.3878, 0.9561, 0.7933], ["Zr", 0.1751, 0.7536, 0.5261], ["O", 0.8816, 0.7304, 0.2662], ["O", 0.1302, 0.3015, 0.4464], ["O", 0.5709, 0.5062, 0.4543], ["O", 0.249, 0.4196, 0.5303], ["O", 0.0781, 0.2971, 0.3431], ["O", 0.147, 0.8647, 0.46], ["O", 0.9452, 0.3309, 0.5137], ["O", 0.2307, 0.9668, 0.7679], ["O", 0.5316, 0.0474, 0.7253], ["Zr", 0.9801, 0.9194, 0.4955], ["Zr", 0.3442, 0.2192, 0.345], ["O", 0.334, 0.1947, 0.4347], ["O", 0.0883, 0.8719, 0.5624], ["O", 0.3566, 0.7869, 0.7429], ["O", 0.1917, 0.4925, 0.2478], ["O", 0.6917, 0.2507, 0.5281], ["O", 0.6751, 0.2973, 0.6218], ["Mg", 0.6793, 0.6145, 0.5202], ["O", 0.9789, 0.3958, 0.6322], ["O", 0.4195, 0.702, 0.6428], ["O", 0.8884, 0.0211, 0.3277], ["O", 0.6728, 0.6926, 0.8683], ["O", 0.7849, 0.2514, 0.7684], ["Zr", 0.5843, 0.6282, 0.3914], ["O", 0.9118, 0.0704, 0.4832], ["O", 0.3988, 0.5443, 0.7505], ["O", 0.3327, 0.3249, 0.2827], ["Zr", 0.4917, 0.7868, 0.4819], ["O", 0.3894, 0.5964, 0.4442], ["O", 0.9263, 0.4291, 0.2812], ["O", 0.8589, 0.2272, 0.4061], ["O", 0.5125, 0.3296, 0.7007], ["Mg", 0.3574, 0.7122, 0.378], ["O", 0.7087, 0.4827, 0.8017], ["O", 0.1202, 0.3219, 0.7149], ["O", 0.6418, 0.8055, 0.4299], ["O", 0.5769, 0.9943, 0.6164], ["O", 0.0061, 0.948, 0.6457], ["O", 0.0508, 0.542, 0.7672], ["O", 0.9484, 0.792, 0.7916], ["O", 0.6545, 0.3934, 0.3274], ["O", 0.6953, 0.647, 0.6509], ["Zr", 0.9489, 0.3717, 0.7118], ["Zr", 0.9731, 0.6814, 0.4231], ["Zr", 0.5792, 0.4202, 0.6242], ["O", 0.2004, 0.1317, 0.6953], ["H", 0.1682, 0.4598, 0.2116], ["H", 0.0249, 0.478, 0.2693], ["H", 0.0322, 0.1766, 0.2076], ["H", 0.8239, 0.73, 0.2374], ["H", 0.0307, 0.9679, 0.8839], ["H", 0.3948, 0.6464, 0.8751], ["H", 0.2868, 0.7879, 0.8836], ["H", 0.7006, 0.6929, 0.9047]]}, "definitions": "The barrier for holes is the channel's valence edge less the insulator's, and that for electrons is the insulator's conduction edge less the channel's. By our own rule, the glass's valence edge passes over one filled level for every 20 anions, which in oxides usually puts it 0.2 to 0.7 eV under the highest, and with nitrogen can put it further. Its conduction edge passes over up to as many empty levels that are spread over fewer than ten atoms.", "run_times": ["r²SCAN and HSE06 on the channel in our DFT code, 2 runs (3 to 12 atoms): 8 to 30 s each on 16 vCPUs (AMD EPYC, Intel Xeon).", "melt, quench and vibrations of the glass with PET-MAD, 6 runs (104 atoms): 2,527 to 2,628 s each on 4 vCPUs (AMD EPYC).", "r²SCAN relaxation of the glass in our DFT code, 6 runs (104 atoms): 164 to 568 s each on 16 vCPUs (AMD EPYC).", "levels of the glass in our DFT code, once with HSE06 and twice with dielectric-dependent PBE0, 6 runs (104 atoms): 197 to 679 s each on 16 vCPUs (AMD EPYC, Intel Xeon).", "melt and quench of the film with PET-MAD, 16 runs (125 atoms): 1,475 to 3,517 s each on 4 vCPUs (AMD EPYC).", "relaxation of the sheet on the film with PET-MAD and D3, 16 runs (161 atoms): 392 to 826 s each on 4 vCPUs (AMD EPYC).", "r²SCAN+rVV10 relaxation of the stack in our DFT code, 16 runs (161 atoms): 52 to 155 s each on 16 vCPUs (AMD EPYC, Intel Xeon)."]}